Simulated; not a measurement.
{"series": "A molecule breaks one of a surface atom's bonds (the etchant: Cl₂; the proton's relay: none; the atom's end groups: H; the atom's bonds to the solid: 3; the kind of bond: one to the solid)", "what_changes": "the surface and its site, and where an atom has unlike bonds the one that breaks", "about": "These values are gathered from the members' own records, and the series may have further members that aren't given here. A pair of members is compared in the methods that have both. The methods disagree on it if two put it in opposite orders, each by more than any stated margin, and it's otherwise too close to tell if one is within that margin. Signs are counted likewise. A percentage is null where the mean size is within the margin. Agreement between methods doesn't show that they're right.", "quantities": [{"quantity": "the barrier from the lowest earlier minimum on the surface to the saddle, in eV", "methods_and_checks": [{"for": ["Si(100)-(2×1), with one H on each dimer atom; site 1; (*Si)₂(*SiH)SiH; bond to *Si (a back bond)", "Si(100)-(2×1), with one H on each dimer atom; site 1; (*Si)₂(*SiH)SiH; bond to *SiH (a dimer bond)", "Si₀.₅Ge₀.₅(100)-(2×1), with one H on each dimer atom; site 1; (*Ge)₂(*SiH)GeH; bond to *SiH (a dimer bond)", "Si₀.₅Ge₀.₅(100)-(2×1), with one H on each dimer atom; site 2; (*Ge)(*GeH)(*Si)SiH; bond to *GeH (a dimer bond)", "Si₀.₅Ge₀.₅(100)-(2×1), with one H on each dimer atom; site 3; (*Si)₂(*SiH)GeH; bond to *SiH (a dimer bond)", "Si₀.₅Ge₀.₅(100)-(2×1), with one H on each dimer atom; site 4; (*Ge)₂(*GeH)SiH; bond to *GeH (a dimer bond)"], "about": "Plane-wave PAW DFT on slabs in the DFT code, with no zero-point terms. A learned potential proposed the structures, r²SCAN+rVV10 converged them, and any other method is a single point on those. Where 17 saddles from the same search were set against experiments, mostly for small molecules on silicon and metals, r²SCAN+rVV10's energy from the gas was off by 0.38 eV on average (70% of their mean size), and too low in 16. Against seven measured activation energies of eliminations from silanes, halodisilanes and germanes in the gas, r²SCAN+rVV10 with zero-point terms was off by 0.18 eV on average (8%), and missed our mark on the changes between like reactions (0.28 eV off, or about 100% of their mean size). On those molecules ωB97M-V (7%) and CCSD(T) (5%) met our marks. The highest step of one atom's removal didn't predict the measured activation energies of eight whole etches of Si and SiO₂, and missed our mark. Three of those, all by halogens or their atoms, had a stage for which no path to a stable product was found, and the other five were off by 0.8 eV on average (about 80%). RPBE has no dispersion term, so can put a state that dispersion binds, as it does a large adsorbed molecule, far too high. The methods' agreement is therefore also counted without it. A value “on a cluster” is a hybrid's on the slab, corrected to the named method on a cluster that is cut from it, and so isn't independent of that hybrid's."}, {"for": ["Si(111), with one H on each top Si atom; site 1; (*Si)₃SiH; bond to *Si (a back bond)", "Si₀.₅Ge₀.₅(100)-(2×1), with one H on each dimer atom; site 1; (*Ge)₂(*SiH)GeH; bond to *Ge (a back bond)", "Si₀.₅Ge₀.₅(100)-(2×1), with one H on each dimer atom; site 3; (*Si)₂(*SiH)GeH; bond to *Si (a back bond)", "diamond(100)-(2×1), with one H on each dimer atom; site 1; (*C)₂(*CH)CH; bond to *CH (a dimer bond)"], "about": "Plane-wave PAW DFT on slabs in the DFT code, with no zero-point terms. A learned potential proposed the structures, r²SCAN+rVV10 converged them, and any other method is a single point on those. Where 17 saddles from the same search were set against experiments, mostly for small molecules on silicon and metals, r²SCAN+rVV10's energy from the gas was off by 0.38 eV on average (70% of their mean size), and too low in 16. Against seven measured activation energies of eliminations from silanes, halodisilanes and germanes in the gas, r²SCAN+rVV10 with zero-point terms was off by 0.18 eV on average (8%), and missed our mark on the changes between like reactions (0.28 eV off, or about 100% of their mean size). On those molecules ωB97M-V (7%) and CCSD(T) (5%) met our marks. The highest step of one atom's removal didn't predict the measured activation energies of eight whole etches of Si and SiO₂, and missed our mark. Three of those, all by halogens or their atoms, had a stage for which no path to a stable product was found, and the other five were off by 0.8 eV on average (about 80%). RPBE has no dispersion term, so can put a state that dispersion binds, as it does a large adsorbed molecule, far too high. The methods' agreement is therefore also counted without it."}], "members": [{"member": "Si(100)-(2×1), with one H on each dimer atom; site 1; (*Si)₂(*SiH)SiH; bond to *Si (a back bond)", "note": "Only a part of the step has a saddle."}, {"member": "Si(100)-(2×1), with one H on each dimer atom; site 1; (*Si)₂(*SiH)SiH; bond to *SiH (a dimer bond)", "note": "Its own record lists a doubt. A search for the etchant's first reaction there has a record of its own. Its molecule's second half binds only later, and may well land elsewhere.", "r²SCAN+rVV10": 0.35, "CCSD(T) on a cluster": 0.74, "HSE06-D3(BJ)": 0.56, "rev-vdW-DF2": 0.27, "RPBE": 0.39, "ωB97M-V on a cluster": 0.82}, {"member": "Si(111), with one H on each top Si atom; site 1; (*Si)₃SiH; bond to *Si (a back bond)", "note": "No path was found. A search for the etchant's first reaction there has a record of its own. In its product one of the etchant's halogens bridges two atoms."}, {"member": "Si₀.₅Ge₀.₅(100)-(2×1), with one H on each dimer atom; site 1; (*Ge)₂(*SiH)GeH; bond to *Ge (a back bond)", "note": "No path was found. A search for the etchant's first reaction there has a record of its own."}, {"member": "Si₀.₅Ge₀.₅(100)-(2×1), with one H on each dimer atom; site 1; (*Ge)₂(*SiH)GeH; bond to *SiH (a dimer bond)", "note": "Its own record lists a doubt.", "r²SCAN+rVV10": 0.34, "HSE06-D3(BJ)": 0.54, "rev-vdW-DF2": 0.26, "RPBE": 0.36, "ωB97M-V on a cluster": 0.77}, {"member": "Si₀.₅Ge₀.₅(100)-(2×1), with one H on each dimer atom; site 2; (*Ge)(*GeH)(*Si)SiH; bond to *GeH (a dimer bond)", "note": "Its own record lists a doubt.", "r²SCAN+rVV10": 0.34, "HSE06-D3(BJ)": 0.53, "rev-vdW-DF2": 0.26, "RPBE": 0.36, "ωB97M-V on a cluster": 0.76}, {"member": "Si₀.₅Ge₀.₅(100)-(2×1), with one H on each dimer atom; site 3; (*Si)₂(*SiH)GeH; bond to *Si (a back bond)", "note": "Its path reached no stable product."}, {"member": "Si₀.₅Ge₀.₅(100)-(2×1), with one H on each dimer atom; site 3; (*Si)₂(*SiH)GeH; bond to *SiH (a dimer bond)", "note": "Its own record lists a doubt. A search for the etchant's first reaction there has a record of its own. Its path was found by leading the etchant in along one line, and a free one may react elsewhere first. Its molecule's second half binds only later, and may well land elsewhere.", "r²SCAN+rVV10": 0.33, "HSE06-D3(BJ)": 0.54, "rev-vdW-DF2": 0.24, "RPBE": 0.33, "ωB97M-V on a cluster": 0.81}, {"member": "Si₀.₅Ge₀.₅(100)-(2×1), with one H on each dimer atom; site 4; (*Ge)₂(*GeH)SiH; bond to *GeH (a dimer bond)", "note": "Its own record lists a doubt. A search for the etchant's first reaction there has a record of its own. Its path was found by leading the etchant in along one line, and a free one may react elsewhere first. Its molecule's second half binds only later, and may well land elsewhere.", "r²SCAN+rVV10": 0.34, "HSE06-D3(BJ)": 0.52, "rev-vdW-DF2": 0.27, "RPBE": 0.39, "ωB97M-V on a cluster": 0.89}, {"member": "diamond(100)-(2×1), with one H on each dimer atom; site 1; (*C)₂(*CH)CH; bond to *CH (a dimer bond)", "note": "No path was found. A search for the etchant's first reaction there has a record of its own."}], "agreement": {"margin": 0.03, "all methods but CCSD(T) on a cluster and RPBE and ωB97M-V on a cluster": {"on_each_member's_sign": {"agree": 5, "disagree": 0}, "on_each_pair's_order": {"agree": 0, "disagree": 0, "too_close_to_tell": 10}}, "all methods": {"on_each_member's_sign": {"agree": 5, "disagree": 0}, "on_each_pair's_order": {"agree": 0, "disagree": 1, "too_close_to_tell": 9}}, "HSE06-D3(BJ) against r²SCAN+rVV10": {"on_each_member's_sign": {"agree": 5, "disagree": 0}, "on_each_pair's_order": {"agree": 0, "disagree": 0, "too_close_to_tell": 10}, "mean_difference": 0.198, "mean_absolute_difference_as_percent_of_the_mean_size": 58.2, "mean_absolute_difference_in_changes_between_members_as_percent_of_their_mean_size": null}, "rev-vdW-DF2 against r²SCAN+rVV10": {"on_each_member's_sign": {"agree": 5, "disagree": 0}, "on_each_pair's_order": {"agree": 0, "disagree": 0, "too_close_to_tell": 10}, "mean_difference": -0.08, "mean_absolute_difference_as_percent_of_the_mean_size": 23.5, "mean_absolute_difference_in_changes_between_members_as_percent_of_their_mean_size": null}, "RPBE against r²SCAN+rVV10": {"on_each_member's_sign": {"agree": 5, "disagree": 0}, "on_each_pair's_order": {"agree": 0, "disagree": 0, "too_close_to_tell": 10}, "mean_difference": 0.026, "mean_absolute_difference_as_percent_of_the_mean_size": 7.6, "mean_absolute_difference_in_changes_between_members_as_percent_of_their_mean_size": null}, "ωB97M-V on a cluster against r²SCAN+rVV10": {"on_each_member's_sign": {"agree": 5, "disagree": 0}, "on_each_pair's_order": {"agree": 0, "disagree": 0, "too_close_to_tell": 10}, "mean_difference": 0.47, "mean_absolute_difference_as_percent_of_the_mean_size": 138.2, "mean_absolute_difference_in_changes_between_members_as_percent_of_their_mean_size": null}}}, {"quantity": "the largest rise on the whole way from the reactants to the products, any desorption included, in eV", "methods_and_checks": [{"for": ["Si(100)-(2×1), with one H on each dimer atom; site 1; (*Si)₂(*SiH)SiH; bond to *Si (a back bond)", "Si(100)-(2×1), with one H on each dimer atom; site 1; (*Si)₂(*SiH)SiH; bond to *SiH (a dimer bond)", "Si₀.₅Ge₀.₅(100)-(2×1), with one H on each dimer atom; site 1; (*Ge)₂(*SiH)GeH; bond to *SiH (a dimer bond)", "Si₀.₅Ge₀.₅(100)-(2×1), with one H on each dimer atom; site 2; (*Ge)(*GeH)(*Si)SiH; bond to *GeH (a dimer bond)", "Si₀.₅Ge₀.₅(100)-(2×1), with one H on each dimer atom; site 3; (*Si)₂(*SiH)GeH; bond to *SiH (a dimer bond)", "Si₀.₅Ge₀.₅(100)-(2×1), with one H on each dimer atom; site 4; (*Ge)₂(*GeH)SiH; bond to *GeH (a dimer bond)"], "about": "Plane-wave PAW DFT on slabs in the DFT code, with no zero-point terms. A learned potential proposed the structures, r²SCAN+rVV10 converged them, and any other method is a single point on those. Where 17 saddles from the same search were set against experiments, mostly for small molecules on silicon and metals, r²SCAN+rVV10's energy from the gas was off by 0.38 eV on average (70% of their mean size), and too low in 16. Against seven measured activation energies of eliminations from silanes, halodisilanes and germanes in the gas, r²SCAN+rVV10 with zero-point terms was off by 0.18 eV on average (8%), and missed our mark on the changes between like reactions (0.28 eV off, or about 100% of their mean size). On those molecules ωB97M-V (7%) and CCSD(T) (5%) met our marks. The highest step of one atom's removal didn't predict the measured activation energies of eight whole etches of Si and SiO₂, and missed our mark. Three of those, all by halogens or their atoms, had a stage for which no path to a stable product was found, and the other five were off by 0.8 eV on average (about 80%). RPBE has no dispersion term, so can put a state that dispersion binds, as it does a large adsorbed molecule, far too high. The methods' agreement is therefore also counted without it. A value “on a cluster” is a hybrid's on the slab, corrected to the named method on a cluster that is cut from it, and so isn't independent of that hybrid's."}, {"for": ["Si(111), with one H on each top Si atom; site 1; (*Si)₃SiH; bond to *Si (a back bond)", "Si₀.₅Ge₀.₅(100)-(2×1), with one H on each dimer atom; site 1; (*Ge)₂(*SiH)GeH; bond to *Ge (a back bond)", "Si₀.₅Ge₀.₅(100)-(2×1), with one H on each dimer atom; site 3; (*Si)₂(*SiH)GeH; bond to *Si (a back bond)", "diamond(100)-(2×1), with one H on each dimer atom; site 1; (*C)₂(*CH)CH; bond to *CH (a dimer bond)"], "about": "Plane-wave PAW DFT on slabs in the DFT code, with no zero-point terms. A learned potential proposed the structures, r²SCAN+rVV10 converged them, and any other method is a single point on those. Where 17 saddles from the same search were set against experiments, mostly for small molecules on silicon and metals, r²SCAN+rVV10's energy from the gas was off by 0.38 eV on average (70% of their mean size), and too low in 16. Against seven measured activation energies of eliminations from silanes, halodisilanes and germanes in the gas, r²SCAN+rVV10 with zero-point terms was off by 0.18 eV on average (8%), and missed our mark on the changes between like reactions (0.28 eV off, or about 100% of their mean size). On those molecules ωB97M-V (7%) and CCSD(T) (5%) met our marks. The highest step of one atom's removal didn't predict the measured activation energies of eight whole etches of Si and SiO₂, and missed our mark. Three of those, all by halogens or their atoms, had a stage for which no path to a stable product was found, and the other five were off by 0.8 eV on average (about 80%). RPBE has no dispersion term, so can put a state that dispersion binds, as it does a large adsorbed molecule, far too high. The methods' agreement is therefore also counted without it."}], "members": [{"member": "Si(100)-(2×1), with one H on each dimer atom; site 1; (*Si)₂(*SiH)SiH; bond to *Si (a back bond)", "note": "Only a part of the step has a saddle."}, {"member": "Si(100)-(2×1), with one H on each dimer atom; site 1; (*Si)₂(*SiH)SiH; bond to *SiH (a dimer bond)", "note": "Its own record lists a doubt. A search for the etchant's first reaction there has a record of its own. Its molecule's second half binds only later, and may well land elsewhere.", "r²SCAN+rVV10": 0.35, "CCSD(T) on a cluster": 0.74, "HSE06-D3(BJ)": 0.56, "rev-vdW-DF2": 0.27, "RPBE": 0.5, "ωB97M-V on a cluster": 0.82}, {"member": "Si(111), with one H on each top Si atom; site 1; (*Si)₃SiH; bond to *Si (a back bond)", "note": "No path was found. A search for the etchant's first reaction there has a record of its own. In its product one of the etchant's halogens bridges two atoms."}, {"member": "Si₀.₅Ge₀.₅(100)-(2×1), with one H on each dimer atom; site 1; (*Ge)₂(*SiH)GeH; bond to *Ge (a back bond)", "note": "No path was found. A search for the etchant's first reaction there has a record of its own."}, {"member": "Si₀.₅Ge₀.₅(100)-(2×1), with one H on each dimer atom; site 1; (*Ge)₂(*SiH)GeH; bond to *SiH (a dimer bond)", "note": "Its own record lists a doubt.", "r²SCAN+rVV10": 0.34, "HSE06-D3(BJ)": 0.54, "rev-vdW-DF2": 0.26, "RPBE": 0.43, "ωB97M-V on a cluster": 0.77}, {"member": "Si₀.₅Ge₀.₅(100)-(2×1), with one H on each dimer atom; site 2; (*Ge)(*GeH)(*Si)SiH; bond to *GeH (a dimer bond)", "note": "Its own record lists a doubt.", "r²SCAN+rVV10": 0.34, "HSE06-D3(BJ)": 0.53, "rev-vdW-DF2": 0.26, "RPBE": 0.43, "ωB97M-V on a cluster": 0.76}, {"member": "Si₀.₅Ge₀.₅(100)-(2×1), with one H on each dimer atom; site 3; (*Si)₂(*SiH)GeH; bond to *Si (a back bond)", "note": "Its path reached no stable product."}, {"member": "Si₀.₅Ge₀.₅(100)-(2×1), with one H on each dimer atom; site 3; (*Si)₂(*SiH)GeH; bond to *SiH (a dimer bond)", "note": "Its own record lists a doubt. A search for the etchant's first reaction there has a record of its own. Its path was found by leading the etchant in along one line, and a free one may react elsewhere first. Its molecule's second half binds only later, and may well land elsewhere.", "r²SCAN+rVV10": 0.33, "HSE06-D3(BJ)": 0.54, "rev-vdW-DF2": 0.24, "RPBE": 0.42, "ωB97M-V on a cluster": 0.81}, {"member": "Si₀.₅Ge₀.₅(100)-(2×1), with one H on each dimer atom; site 4; (*Ge)₂(*GeH)SiH; bond to *GeH (a dimer bond)", "note": "Its own record lists a doubt. A search for the etchant's first reaction there has a record of its own. Its path was found by leading the etchant in along one line, and a free one may react elsewhere first. Its molecule's second half binds only later, and may well land elsewhere.", "r²SCAN+rVV10": 0.34, "HSE06-D3(BJ)": 0.52, "rev-vdW-DF2": 0.27, "RPBE": 0.44, "ωB97M-V on a cluster": 0.89}, {"member": "diamond(100)-(2×1), with one H on each dimer atom; site 1; (*C)₂(*CH)CH; bond to *CH (a dimer bond)", "note": "No path was found. A search for the etchant's first reaction there has a record of its own."}], "agreement": {"margin": 0.03, "all methods but CCSD(T) on a cluster and RPBE and ωB97M-V on a cluster": {"on_each_member's_sign": {"agree": 5, "disagree": 0}, "on_each_pair's_order": {"agree": 0, "disagree": 0, "too_close_to_tell": 10}}, "all methods": {"on_each_member's_sign": {"agree": 5, "disagree": 0}, "on_each_pair's_order": {"agree": 0, "disagree": 1, "too_close_to_tell": 9}}, "HSE06-D3(BJ) against r²SCAN+rVV10": {"on_each_member's_sign": {"agree": 5, "disagree": 0}, "on_each_pair's_order": {"agree": 0, "disagree": 0, "too_close_to_tell": 10}, "mean_difference": 0.198, "mean_absolute_difference_as_percent_of_the_mean_size": 58.2, "mean_absolute_difference_in_changes_between_members_as_percent_of_their_mean_size": null}, "rev-vdW-DF2 against r²SCAN+rVV10": {"on_each_member's_sign": {"agree": 5, "disagree": 0}, "on_each_pair's_order": {"agree": 0, "disagree": 0, "too_close_to_tell": 10}, "mean_difference": -0.08, "mean_absolute_difference_as_percent_of_the_mean_size": 23.5, "mean_absolute_difference_in_changes_between_members_as_percent_of_their_mean_size": null}, "RPBE against r²SCAN+rVV10": {"on_each_member's_sign": {"agree": 5, "disagree": 0}, "on_each_pair's_order": {"agree": 0, "disagree": 0, "too_close_to_tell": 10}, "mean_difference": 0.104, "mean_absolute_difference_as_percent_of_the_mean_size": 30.6, "mean_absolute_difference_in_changes_between_members_as_percent_of_their_mean_size": null}, "ωB97M-V on a cluster against r²SCAN+rVV10": {"on_each_member's_sign": {"agree": 5, "disagree": 0}, "on_each_pair's_order": {"agree": 0, "disagree": 0, "too_close_to_tell": 10}, "mean_difference": 0.47, "mean_absolute_difference_as_percent_of_the_mean_size": 138.2, "mean_absolute_difference_in_changes_between_members_as_percent_of_their_mean_size": null}}}, {"quantity": "the saddle's energy from the gas, in eV", "methods_and_checks": [{"for": ["Si(100)-(2×1), with one H on each dimer atom; site 1; (*Si)₂(*SiH)SiH; bond to *Si (a back bond)", "Si(100)-(2×1), with one H on each dimer atom; site 1; (*Si)₂(*SiH)SiH; bond to *SiH (a dimer bond)", "Si₀.₅Ge₀.₅(100)-(2×1), with one H on each dimer atom; site 1; (*Ge)₂(*SiH)GeH; bond to *SiH (a dimer bond)", "Si₀.₅Ge₀.₅(100)-(2×1), with one H on each dimer atom; site 2; (*Ge)(*GeH)(*Si)SiH; bond to *GeH (a dimer bond)", "Si₀.₅Ge₀.₅(100)-(2×1), with one H on each dimer atom; site 3; (*Si)₂(*SiH)GeH; bond to *SiH (a dimer bond)", "Si₀.₅Ge₀.₅(100)-(2×1), with one H on each dimer atom; site 4; (*Ge)₂(*GeH)SiH; bond to *GeH (a dimer bond)"], "about": "Plane-wave PAW DFT on slabs in the DFT code, with no zero-point terms. A learned potential proposed the structures, r²SCAN+rVV10 converged them, and any other method is a single point on those. Where 17 saddles from the same search were set against experiments, mostly for small molecules on silicon and metals, r²SCAN+rVV10's energy from the gas was off by 0.38 eV on average (70% of their mean size), and too low in 16. Against seven measured activation energies of eliminations from silanes, halodisilanes and germanes in the gas, r²SCAN+rVV10 with zero-point terms was off by 0.18 eV on average (8%), and missed our mark on the changes between like reactions (0.28 eV off, or about 100% of their mean size). On those molecules ωB97M-V (7%) and CCSD(T) (5%) met our marks. The highest step of one atom's removal didn't predict the measured activation energies of eight whole etches of Si and SiO₂, and missed our mark. Three of those, all by halogens or their atoms, had a stage for which no path to a stable product was found, and the other five were off by 0.8 eV on average (about 80%). RPBE has no dispersion term, so can put a state that dispersion binds, as it does a large adsorbed molecule, far too high. The methods' agreement is therefore also counted without it. A value “on a cluster” is a hybrid's on the slab, corrected to the named method on a cluster that is cut from it, and so isn't independent of that hybrid's."}, {"for": ["Si(111), with one H on each top Si atom; site 1; (*Si)₃SiH; bond to *Si (a back bond)", "Si₀.₅Ge₀.₅(100)-(2×1), with one H on each dimer atom; site 1; (*Ge)₂(*SiH)GeH; bond to *Ge (a back bond)", "Si₀.₅Ge₀.₅(100)-(2×1), with one H on each dimer atom; site 3; (*Si)₂(*SiH)GeH; bond to *Si (a back bond)", "diamond(100)-(2×1), with one H on each dimer atom; site 1; (*C)₂(*CH)CH; bond to *CH (a dimer bond)"], "about": "Plane-wave PAW DFT on slabs in the DFT code, with no zero-point terms. A learned potential proposed the structures, r²SCAN+rVV10 converged them, and any other method is a single point on those. Where 17 saddles from the same search were set against experiments, mostly for small molecules on silicon and metals, r²SCAN+rVV10's energy from the gas was off by 0.38 eV on average (70% of their mean size), and too low in 16. Against seven measured activation energies of eliminations from silanes, halodisilanes and germanes in the gas, r²SCAN+rVV10 with zero-point terms was off by 0.18 eV on average (8%), and missed our mark on the changes between like reactions (0.28 eV off, or about 100% of their mean size). On those molecules ωB97M-V (7%) and CCSD(T) (5%) met our marks. The highest step of one atom's removal didn't predict the measured activation energies of eight whole etches of Si and SiO₂, and missed our mark. Three of those, all by halogens or their atoms, had a stage for which no path to a stable product was found, and the other five were off by 0.8 eV on average (about 80%). RPBE has no dispersion term, so can put a state that dispersion binds, as it does a large adsorbed molecule, far too high. The methods' agreement is therefore also counted without it."}], "members": [{"member": "Si(100)-(2×1), with one H on each dimer atom; site 1; (*Si)₂(*SiH)SiH; bond to *Si (a back bond)", "note": "Only a part of the step has a saddle."}, {"member": "Si(100)-(2×1), with one H on each dimer atom; site 1; (*Si)₂(*SiH)SiH; bond to *SiH (a dimer bond)", "note": "Its own record lists a doubt. A search for the etchant's first reaction there has a record of its own. Its molecule's second half binds only later, and may well land elsewhere.", "r²SCAN+rVV10": 0.09, "CCSD(T) on a cluster": 0.53, "HSE06-D3(BJ)": 0.27, "rev-vdW-DF2": -0.02, "RPBE": 0.5, "ωB97M-V on a cluster": 0.63}, {"member": "Si(111), with one H on each top Si atom; site 1; (*Si)₃SiH; bond to *Si (a back bond)", "note": "No path was found. A search for the etchant's first reaction there has a record of its own. In its product one of the etchant's halogens bridges two atoms."}, {"member": "Si₀.₅Ge₀.₅(100)-(2×1), with one H on each dimer atom; site 1; (*Ge)₂(*SiH)GeH; bond to *Ge (a back bond)", "note": "No path was found. A search for the etchant's first reaction there has a record of its own."}, {"member": "Si₀.₅Ge₀.₅(100)-(2×1), with one H on each dimer atom; site 1; (*Ge)₂(*SiH)GeH; bond to *SiH (a dimer bond)", "note": "Its own record lists a doubt.", "r²SCAN+rVV10": 0.03, "HSE06-D3(BJ)": 0.23, "rev-vdW-DF2": -0.08, "RPBE": 0.43, "ωB97M-V on a cluster": 0.62}, {"member": "Si₀.₅Ge₀.₅(100)-(2×1), with one H on each dimer atom; site 2; (*Ge)(*GeH)(*Si)SiH; bond to *GeH (a dimer bond)", "note": "Its own record lists a doubt.", "r²SCAN+rVV10": 0.03, "HSE06-D3(BJ)": 0.23, "rev-vdW-DF2": -0.08, "RPBE": 0.43, "ωB97M-V on a cluster": 0.61}, {"member": "Si₀.₅Ge₀.₅(100)-(2×1), with one H on each dimer atom; site 3; (*Si)₂(*SiH)GeH; bond to *Si (a back bond)", "note": "Its path reached no stable product."}, {"member": "Si₀.₅Ge₀.₅(100)-(2×1), with one H on each dimer atom; site 3; (*Si)₂(*SiH)GeH; bond to *SiH (a dimer bond)", "note": "Its own record lists a doubt. A search for the etchant's first reaction there has a record of its own. Its path was found by leading the etchant in along one line, and a free one may react elsewhere first. Its molecule's second half binds only later, and may well land elsewhere.", "r²SCAN+rVV10": 0.04, "HSE06-D3(BJ)": 0.24, "rev-vdW-DF2": -0.08, "RPBE": 0.42, "ωB97M-V on a cluster": 0.66}, {"member": "Si₀.₅Ge₀.₅(100)-(2×1), with one H on each dimer atom; site 4; (*Ge)₂(*GeH)SiH; bond to *GeH (a dimer bond)", "note": "Its own record lists a doubt. A search for the etchant's first reaction there has a record of its own. Its path was found by leading the etchant in along one line, and a free one may react elsewhere first. Its molecule's second half binds only later, and may well land elsewhere.", "r²SCAN+rVV10": 0.05, "HSE06-D3(BJ)": 0.24, "rev-vdW-DF2": -0.06, "RPBE": 0.44, "ωB97M-V on a cluster": 0.62}, {"member": "diamond(100)-(2×1), with one H on each dimer atom; site 1; (*C)₂(*CH)CH; bond to *CH (a dimer bond)", "note": "No path was found. A search for the etchant's first reaction there has a record of its own."}], "agreement": {"margin": 0.03, "all methods but CCSD(T) on a cluster and RPBE and ωB97M-V on a cluster": {"on_each_member's_sign": {"agree": 0, "disagree": 4, "too_close_to_tell": 1}, "on_each_pair's_order": {"agree": 2, "disagree": 0, "too_close_to_tell": 8}}, "all methods": {"on_each_member's_sign": {"agree": 0, "disagree": 4, "too_close_to_tell": 1}, "on_each_pair's_order": {"agree": 0, "disagree": 0, "too_close_to_tell": 10}}, "HSE06-D3(BJ) against r²SCAN+rVV10": {"on_each_member's_sign": {"agree": 3, "disagree": 0, "too_close_to_tell": 2}, "on_each_pair's_order": {"agree": 2, "disagree": 0, "too_close_to_tell": 8}, "mean_difference": 0.194, "mean_absolute_difference_as_percent_of_the_mean_size": 404.2, "mean_absolute_difference_in_changes_between_members_as_percent_of_their_mean_size": null}, "rev-vdW-DF2 against r²SCAN+rVV10": {"on_each_member's_sign": {"agree": 0, "disagree": 2, "too_close_to_tell": 3}, "on_each_pair's_order": {"agree": 4, "disagree": 0, "too_close_to_tell": 6}, "mean_difference": -0.112, "mean_absolute_difference_as_percent_of_the_mean_size": 233.3, "mean_absolute_difference_in_changes_between_members_as_percent_of_their_mean_size": null}, "RPBE against r²SCAN+rVV10": {"on_each_member's_sign": {"agree": 3, "disagree": 0, "too_close_to_tell": 2}, "on_each_pair's_order": {"agree": 4, "disagree": 0, "too_close_to_tell": 6}, "mean_difference": 0.396, "mean_absolute_difference_as_percent_of_the_mean_size": 825.0, "mean_absolute_difference_in_changes_between_members_as_percent_of_their_mean_size": null}, "ωB97M-V on a cluster against r²SCAN+rVV10": {"on_each_member's_sign": {"agree": 3, "disagree": 0, "too_close_to_tell": 2}, "on_each_pair's_order": {"agree": 0, "disagree": 0, "too_close_to_tell": 10}, "mean_difference": 0.58, "mean_absolute_difference_as_percent_of_the_mean_size": 1208.3, "mean_absolute_difference_in_changes_between_members_as_percent_of_their_mean_size": null}}}, {"quantity": "the adsorption energy, in eV", "methods_and_checks": [{"for": ["Si(100)-(2×1), with one H on each dimer atom; site 1; (*Si)₂(*SiH)SiH; bond to *Si (a back bond)", "Si(100)-(2×1), with one H on each dimer atom; site 1; (*Si)₂(*SiH)SiH; bond to *SiH (a dimer bond)", "Si₀.₅Ge₀.₅(100)-(2×1), with one H on each dimer atom; site 1; (*Ge)₂(*SiH)GeH; bond to *SiH (a dimer bond)", "Si₀.₅Ge₀.₅(100)-(2×1), with one H on each dimer atom; site 2; (*Ge)(*GeH)(*Si)SiH; bond to *GeH (a dimer bond)", "Si₀.₅Ge₀.₅(100)-(2×1), with one H on each dimer atom; site 3; (*Si)₂(*SiH)GeH; bond to *SiH (a dimer bond)", "Si₀.₅Ge₀.₅(100)-(2×1), with one H on each dimer atom; site 4; (*Ge)₂(*GeH)SiH; bond to *GeH (a dimer bond)"], "about": "Plane-wave PAW DFT on slabs in the DFT code, with no zero-point terms. A learned potential proposed the structures, r²SCAN+rVV10 converged them, and any other method is a single point on those. Where 17 saddles from the same search were set against experiments, mostly for small molecules on silicon and metals, r²SCAN+rVV10's energy from the gas was off by 0.38 eV on average (70% of their mean size), and too low in 16. Against seven measured activation energies of eliminations from silanes, halodisilanes and germanes in the gas, r²SCAN+rVV10 with zero-point terms was off by 0.18 eV on average (8%), and missed our mark on the changes between like reactions (0.28 eV off, or about 100% of their mean size). On those molecules ωB97M-V (7%) and CCSD(T) (5%) met our marks. The highest step of one atom's removal didn't predict the measured activation energies of eight whole etches of Si and SiO₂, and missed our mark. Three of those, all by halogens or their atoms, had a stage for which no path to a stable product was found, and the other five were off by 0.8 eV on average (about 80%). RPBE has no dispersion term, so can put a state that dispersion binds, as it does a large adsorbed molecule, far too high. The methods' agreement is therefore also counted without it. A value “on a cluster” is a hybrid's on the slab, corrected to the named method on a cluster that is cut from it, and so isn't independent of that hybrid's."}, {"for": ["Si(111), with one H on each top Si atom; site 1; (*Si)₃SiH; bond to *Si (a back bond)", "Si₀.₅Ge₀.₅(100)-(2×1), with one H on each dimer atom; site 1; (*Ge)₂(*SiH)GeH; bond to *Ge (a back bond)", "Si₀.₅Ge₀.₅(100)-(2×1), with one H on each dimer atom; site 3; (*Si)₂(*SiH)GeH; bond to *Si (a back bond)"], "about": "Plane-wave PAW DFT on slabs in the DFT code, with no zero-point terms. A learned potential proposed the structures, r²SCAN+rVV10 converged them, and any other method is a single point on those. Where 17 saddles from the same search were set against experiments, mostly for small molecules on silicon and metals, r²SCAN+rVV10's energy from the gas was off by 0.38 eV on average (70% of their mean size), and too low in 16. Against seven measured activation energies of eliminations from silanes, halodisilanes and germanes in the gas, r²SCAN+rVV10 with zero-point terms was off by 0.18 eV on average (8%), and missed our mark on the changes between like reactions (0.28 eV off, or about 100% of their mean size). On those molecules ωB97M-V (7%) and CCSD(T) (5%) met our marks. The highest step of one atom's removal didn't predict the measured activation energies of eight whole etches of Si and SiO₂, and missed our mark. Three of those, all by halogens or their atoms, had a stage for which no path to a stable product was found, and the other five were off by 0.8 eV on average (about 80%). RPBE has no dispersion term, so can put a state that dispersion binds, as it does a large adsorbed molecule, far too high. The methods' agreement is therefore also counted without it."}], "members": [{"member": "Si(100)-(2×1), with one H on each dimer atom; site 1; (*Si)₂(*SiH)SiH; bond to *Si (a back bond)", "note": "Its own record lists a doubt.", "r²SCAN+rVV10": -0.26, "HSE06-D3(BJ)": -0.29, "rev-vdW-DF2": -0.29, "RPBE": 0.11, "ωB97M-V on a cluster": -0.19}, {"member": "Si(100)-(2×1), with one H on each dimer atom; site 1; (*Si)₂(*SiH)SiH; bond to *SiH (a dimer bond)", "note": "Its own record lists a doubt. A search for the etchant's first reaction there has a record of its own.", "r²SCAN+rVV10": -0.26, "CCSD(T) on a cluster": -0.21, "HSE06-D3(BJ)": -0.29, "rev-vdW-DF2": -0.29, "RPBE": 0.11, "ωB97M-V on a cluster": -0.19}, {"member": "Si(111), with one H on each top Si atom; site 1; (*Si)₃SiH; bond to *Si (a back bond)", "note": "Its own record lists a doubt. A search for the etchant's first reaction there has a record of its own. In its product one of the etchant's halogens bridges two atoms.", "r²SCAN+rVV10": -0.23, "HSE06-D3(BJ)": -0.24, "rev-vdW-DF2": -0.25, "RPBE": 0.14}, {"member": "Si₀.₅Ge₀.₅(100)-(2×1), with one H on each dimer atom; site 1; (*Ge)₂(*SiH)GeH; bond to *Ge (a back bond)", "note": "Its own record lists a doubt. A search for the etchant's first reaction there has a record of its own.", "r²SCAN+rVV10": -0.3, "HSE06-D3(BJ)": -0.3, "rev-vdW-DF2": -0.33, "RPBE": 0.07}, {"member": "Si₀.₅Ge₀.₅(100)-(2×1), with one H on each dimer atom; site 1; (*Ge)₂(*SiH)GeH; bond to *SiH (a dimer bond)", "note": "Its own record lists a doubt.", "r²SCAN+rVV10": -0.3, "HSE06-D3(BJ)": -0.3, "rev-vdW-DF2": -0.33, "RPBE": 0.07, "ωB97M-V on a cluster": -0.15}, {"member": "Si₀.₅Ge₀.₅(100)-(2×1), with one H on each dimer atom; site 2; (*Ge)(*GeH)(*Si)SiH; bond to *GeH (a dimer bond)", "note": "Its own record lists a doubt.", "r²SCAN+rVV10": -0.3, "HSE06-D3(BJ)": -0.3, "rev-vdW-DF2": -0.33, "RPBE": 0.07, "ωB97M-V on a cluster": -0.15}, {"member": "Si₀.₅Ge₀.₅(100)-(2×1), with one H on each dimer atom; site 3; (*Si)₂(*SiH)GeH; bond to *Si (a back bond)", "note": "Its own record lists a doubt.", "r²SCAN+rVV10": -0.3, "HSE06-D3(BJ)": -0.3, "rev-vdW-DF2": -0.33, "RPBE": 0.07}, {"member": "Si₀.₅Ge₀.₅(100)-(2×1), with one H on each dimer atom; site 3; (*Si)₂(*SiH)GeH; bond to *SiH (a dimer bond)", "note": "Its own record lists a doubt. A search for the etchant's first reaction there has a record of its own.", "r²SCAN+rVV10": -0.3, "HSE06-D3(BJ)": -0.3, "rev-vdW-DF2": -0.33, "RPBE": 0.09, "ωB97M-V on a cluster": -0.15}, {"member": "Si₀.₅Ge₀.₅(100)-(2×1), with one H on each dimer atom; site 4; (*Ge)₂(*GeH)SiH; bond to *GeH (a dimer bond)", "note": "Its own record lists a doubt. A search for the etchant's first reaction there has a record of its own.", "r²SCAN+rVV10": -0.29, "HSE06-D3(BJ)": -0.28, "rev-vdW-DF2": -0.33, "RPBE": 0.05, "ωB97M-V on a cluster": -0.27}], "agreement": {"margin": 0.03, "all methods but RPBE and ωB97M-V on a cluster and CCSD(T) on a cluster": {"on_each_member's_sign": {"agree": 9, "disagree": 0}, "on_each_pair's_order": {"agree": 6, "disagree": 0, "too_close_to_tell": 30}}, "all methods": {"on_each_member's_sign": {"agree": 0, "disagree": 9}, "on_each_pair's_order": {"agree": 6, "disagree": 6, "too_close_to_tell": 24}}, "HSE06-D3(BJ) against r²SCAN+rVV10": {"on_each_member's_sign": {"agree": 9, "disagree": 0}, "on_each_pair's_order": {"agree": 6, "disagree": 0, "too_close_to_tell": 30}, "mean_difference": -0.00667, "mean_absolute_difference_as_percent_of_the_mean_size": 3.1, "mean_absolute_difference_in_changes_between_members_as_percent_of_their_mean_size": null}, "rev-vdW-DF2 against r²SCAN+rVV10": {"on_each_member's_sign": {"agree": 9, "disagree": 0}, "on_each_pair's_order": {"agree": 16, "disagree": 0, "too_close_to_tell": 20}, "mean_difference": -0.03, "mean_absolute_difference_as_percent_of_the_mean_size": 10.6, "mean_absolute_difference_in_changes_between_members_as_percent_of_their_mean_size": null}, "RPBE against r²SCAN+rVV10": {"on_each_member's_sign": {"agree": 0, "disagree": 9}, "on_each_pair's_order": {"agree": 14, "disagree": 0, "too_close_to_tell": 22}, "mean_difference": 0.369, "mean_absolute_difference_as_percent_of_the_mean_size": 130.7, "mean_absolute_difference_in_changes_between_members_as_percent_of_their_mean_size": null}, "ωB97M-V on a cluster against r²SCAN+rVV10": {"on_each_member's_sign": {"agree": 6, "disagree": 0}, "on_each_pair's_order": {"agree": 0, "disagree": 6, "too_close_to_tell": 9}, "mean_difference": 0.102, "mean_absolute_difference_as_percent_of_the_mean_size": 35.7, "mean_absolute_difference_in_changes_between_members_as_percent_of_their_mean_size": null}}}, {"quantity": "the reaction energy, in eV", "methods_and_checks": [{"for": ["Si(100)-(2×1), with one H on each dimer atom; site 1; (*Si)₂(*SiH)SiH; bond to *Si (a back bond)", "Si(100)-(2×1), with one H on each dimer atom; site 1; (*Si)₂(*SiH)SiH; bond to *SiH (a dimer bond)", "Si₀.₅Ge₀.₅(100)-(2×1), with one H on each dimer atom; site 1; (*Ge)₂(*SiH)GeH; bond to *SiH (a dimer bond)", "Si₀.₅Ge₀.₅(100)-(2×1), with one H on each dimer atom; site 2; (*Ge)(*GeH)(*Si)SiH; bond to *GeH (a dimer bond)", "Si₀.₅Ge₀.₅(100)-(2×1), with one H on each dimer atom; site 3; (*Si)₂(*SiH)GeH; bond to *SiH (a dimer bond)", "Si₀.₅Ge₀.₅(100)-(2×1), with one H on each dimer atom; site 4; (*Ge)₂(*GeH)SiH; bond to *GeH (a dimer bond)"], "about": "Plane-wave PAW DFT on slabs in the DFT code, with no zero-point terms. A learned potential proposed the structures, r²SCAN+rVV10 converged them, and any other method is a single point on those. Where 17 saddles from the same search were set against experiments, mostly for small molecules on silicon and metals, r²SCAN+rVV10's energy from the gas was off by 0.38 eV on average (70% of their mean size), and too low in 16. Against seven measured activation energies of eliminations from silanes, halodisilanes and germanes in the gas, r²SCAN+rVV10 with zero-point terms was off by 0.18 eV on average (8%), and missed our mark on the changes between like reactions (0.28 eV off, or about 100% of their mean size). On those molecules ωB97M-V (7%) and CCSD(T) (5%) met our marks. The highest step of one atom's removal didn't predict the measured activation energies of eight whole etches of Si and SiO₂, and missed our mark. Three of those, all by halogens or their atoms, had a stage for which no path to a stable product was found, and the other five were off by 0.8 eV on average (about 80%). RPBE has no dispersion term, so can put a state that dispersion binds, as it does a large adsorbed molecule, far too high. The methods' agreement is therefore also counted without it. A value “on a cluster” is a hybrid's on the slab, corrected to the named method on a cluster that is cut from it, and so isn't independent of that hybrid's."}, {"for": ["Si(111), with one H on each top Si atom; site 1; (*Si)₃SiH; bond to *Si (a back bond)", "Si₀.₅Ge₀.₅(100)-(2×1), with one H on each dimer atom; site 1; (*Ge)₂(*SiH)GeH; bond to *Ge (a back bond)", "Si₀.₅Ge₀.₅(100)-(2×1), with one H on each dimer atom; site 3; (*Si)₂(*SiH)GeH; bond to *Si (a back bond)", "diamond(100)-(2×1), with one H on each dimer atom; site 1; (*C)₂(*CH)CH; bond to *CH (a dimer bond)"], "about": "Plane-wave PAW DFT on slabs in the DFT code, with no zero-point terms. A learned potential proposed the structures, r²SCAN+rVV10 converged them, and any other method is a single point on those. Where 17 saddles from the same search were set against experiments, mostly for small molecules on silicon and metals, r²SCAN+rVV10's energy from the gas was off by 0.38 eV on average (70% of their mean size), and too low in 16. Against seven measured activation energies of eliminations from silanes, halodisilanes and germanes in the gas, r²SCAN+rVV10 with zero-point terms was off by 0.18 eV on average (8%), and missed our mark on the changes between like reactions (0.28 eV off, or about 100% of their mean size). On those molecules ωB97M-V (7%) and CCSD(T) (5%) met our marks. The highest step of one atom's removal didn't predict the measured activation energies of eight whole etches of Si and SiO₂, and missed our mark. Three of those, all by halogens or their atoms, had a stage for which no path to a stable product was found, and the other five were off by 0.8 eV on average (about 80%). RPBE has no dispersion term, so can put a state that dispersion binds, as it does a large adsorbed molecule, far too high. The methods' agreement is therefore also counted without it."}], "members": [{"member": "Si(100)-(2×1), with one H on each dimer atom; site 1; (*Si)₂(*SiH)SiH; bond to *Si (a back bond)", "note": "Its own record lists a doubt.", "r²SCAN+rVV10": -2.16, "HSE06-D3(BJ)": -2.13, "rev-vdW-DF2": -2.02, "RPBE": -1.21}, {"member": "Si(100)-(2×1), with one H on each dimer atom; site 1; (*Si)₂(*SiH)SiH; bond to *SiH (a dimer bond)", "note": "Its own record lists a doubt. A search for the etchant's first reaction there has a record of its own. It's to the lowest product found. The path's own is -3.49 eV in r²SCAN+rVV10. ", "r²SCAN+rVV10": -3.66, "CCSD(T) on a cluster": -3.69, "HSE06-D3(BJ)": -3.66, "rev-vdW-DF2": -3.39, "RPBE": -2.75, "ωB97M-V on a cluster": -3.77}, {"member": "Si(111), with one H on each top Si atom; site 1; (*Si)₃SiH; bond to *Si (a back bond)", "note": "Its own record lists a doubt. A search for the etchant's first reaction there has a record of its own. It's to the lowest product found. In the lowest product Cl74 bridges Si37 and Si46, which the equation doesn't show. In the lowest product one of the etchant's atoms bridges two others.", "r²SCAN+rVV10": -0.74, "HSE06-D3(BJ)": -0.78, "rev-vdW-DF2": -0.62, "RPBE": 0.13, "ωB97M-V": -0.73}, {"member": "Si₀.₅Ge₀.₅(100)-(2×1), with one H on each dimer atom; site 1; (*Ge)₂(*SiH)GeH; bond to *Ge (a back bond)", "note": "Its own record lists a doubt. A search for the etchant's first reaction there has a record of its own.", "r²SCAN+rVV10": -1.85, "HSE06-D3(BJ)": -1.79, "rev-vdW-DF2": -1.79, "RPBE": -1.04, "ωB97M-V": -1.83}, {"member": "Si₀.₅Ge₀.₅(100)-(2×1), with one H on each dimer atom; site 1; (*Ge)₂(*SiH)GeH; bond to *SiH (a dimer bond)", "note": "Its own record lists a doubt. It's to the lowest product found. The path's own is -3.28 eV in r²SCAN+rVV10. ", "r²SCAN+rVV10": -3.45, "HSE06-D3(BJ)": -3.46, "rev-vdW-DF2": -3.2, "RPBE": -2.61, "ωB97M-V on a cluster": -3.52}, {"member": "Si₀.₅Ge₀.₅(100)-(2×1), with one H on each dimer atom; site 2; (*Ge)(*GeH)(*Si)SiH; bond to *GeH (a dimer bond)", "note": "Its own record lists a doubt. It's to the lowest product found. The path's own is -3.28 eV in r²SCAN+rVV10. ", "r²SCAN+rVV10": -3.45, "HSE06-D3(BJ)": -3.46, "rev-vdW-DF2": -3.2, "RPBE": -2.61, "ωB97M-V on a cluster": -3.52}, {"member": "Si₀.₅Ge₀.₅(100)-(2×1), with one H on each dimer atom; site 3; (*Si)₂(*SiH)GeH; bond to *Si (a back bond)", "note": "Its path reached no stable product."}, {"member": "Si₀.₅Ge₀.₅(100)-(2×1), with one H on each dimer atom; site 3; (*Si)₂(*SiH)GeH; bond to *SiH (a dimer bond)", "note": "Its own record lists a doubt. A search for the etchant's first reaction there has a record of its own. It's to the lowest product found. The path's own is -3.21 eV in r²SCAN+rVV10.", "r²SCAN+rVV10": -3.36, "HSE06-D3(BJ)": -3.37, "rev-vdW-DF2": -3.1, "RPBE": -2.51, "ωB97M-V on a cluster": -3.43}, {"member": "Si₀.₅Ge₀.₅(100)-(2×1), with one H on each dimer atom; site 4; (*Ge)₂(*GeH)SiH; bond to *GeH (a dimer bond)", "note": "Its own record lists a doubt. A search for the etchant's first reaction there has a record of its own. It's to the lowest product found. The path's own is -3.21 eV in r²SCAN+rVV10.", "r²SCAN+rVV10": -3.36, "HSE06-D3(BJ)": -3.37, "rev-vdW-DF2": -3.1, "RPBE": -2.51, "ωB97M-V on a cluster": -3.43}, {"member": "diamond(100)-(2×1), with one H on each dimer atom; site 1; (*C)₂(*CH)CH; bond to *CH (a dimer bond)", "note": "Its own record lists a doubt. A search for the etchant's first reaction there has a record of its own. It's to the lowest product found. The first search's product gives +1.75 eV in r²SCAN+rVV10.", "r²SCAN+rVV10": 1.02, "HSE06-D3(BJ)": 1.07, "rev-vdW-DF2": 1.19, "RPBE": 2.27, "ωB97M-V": 1.11}], "agreement": {"margin": 0.03, "all methods but RPBE and CCSD(T) on a cluster and ωB97M-V on a cluster": {"on_each_member's_sign": {"agree": 9, "disagree": 0}, "on_each_pair's_order": {"agree": 34, "disagree": 0, "too_close_to_tell": 2}}, "all methods": {"on_each_member's_sign": {"agree": 8, "disagree": 1}, "on_each_pair's_order": {"agree": 34, "disagree": 0, "too_close_to_tell": 2}}, "HSE06-D3(BJ) against r²SCAN+rVV10": {"on_each_member's_sign": {"agree": 9, "disagree": 0}, "on_each_pair's_order": {"agree": 34, "disagree": 0, "too_close_to_tell": 2}, "mean_difference": 0.00667, "mean_absolute_difference_as_percent_of_the_mean_size": 1.0, "mean_absolute_difference_in_changes_between_members_as_percent_of_their_mean_size": 2.1}, "rev-vdW-DF2 against r²SCAN+rVV10": {"on_each_member's_sign": {"agree": 9, "disagree": 0}, "on_each_pair's_order": {"agree": 34, "disagree": 0, "too_close_to_tell": 2}, "mean_difference": 0.198, "mean_absolute_difference_as_percent_of_the_mean_size": 7.7, "mean_absolute_difference_in_changes_between_members_as_percent_of_their_mean_size": 5.1}, "ωB97M-V against r²SCAN+rVV10": {"on_each_member's_sign": {"agree": 3, "disagree": 0}, "on_each_pair's_order": {"agree": 3, "disagree": 0}, "mean_difference": 0.04, "mean_absolute_difference_as_percent_of_the_mean_size": 3.3, "mean_absolute_difference_in_changes_between_members_as_percent_of_their_mean_size": 2.8}, "RPBE against r²SCAN+rVV10": {"on_each_member's_sign": {"agree": 8, "disagree": 1}, "on_each_pair's_order": {"agree": 34, "disagree": 0, "too_close_to_tell": 2}, "mean_difference": 0.908, "mean_absolute_difference_as_percent_of_the_mean_size": 35.4, "mean_absolute_difference_in_changes_between_members_as_percent_of_their_mean_size": 7.2}, "ωB97M-V on a cluster against r²SCAN+rVV10": {"on_each_member's_sign": {"agree": 5, "disagree": 0}, "on_each_pair's_order": {"agree": 8, "disagree": 0, "too_close_to_tell": 2}, "mean_difference": -0.078, "mean_absolute_difference_as_percent_of_the_mean_size": 2.3, "mean_absolute_difference_in_changes_between_members_as_percent_of_their_mean_size": 11.6}}}]}